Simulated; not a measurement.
{"formula": "CdSeO4", "space_group": "Pmn2_1", "property": "spontaneous polarisation and its reversal", "method": {"name": "r²SCAN, by the Berry phase along a path from a relaxed non-polar structure, at 0 K", "program": "The DFT code, with our own scripts for that structure, the path, the branch and the barrier", "known_error": "In our tests on 22 ferroelectric phases, the polarisation at 0 K was typically 28% from the one measured at finite temperature and usually too high, by half or more in all five with barriers under 5 meV per atom. At worst it was 6.6 times the measured one in SrBi₂Ta₂O₉ and 3.5 times in Sn₂P₂S₆, or 1.9 and 2.3 times other published values, which we took up only after seeing those misses. No measurement tests the barrier or the field."}, "notes": ["The polarisation by this route is the change from the reference, a non-polar structure halfway to the reversed crystal, on the one branch that the Berry phase follows over 7 points of a path from there to the crystal, which are interpolated and not relaxed. It is the charge that this route carries, and one that moves other atoms, or turns whole molecules, can give another size or the opposite sign.", "The reference was relaxed with its symmetry held, and is given with its own axes, origin and order of sites.", "The shifts of the crystal's sites run from the reference to the crystal, and are measured from the mean of the O atoms.", "The reference is the top of the path. Another route could be easier.", "The ideal field comes from the path's steepest slope of the energy against the polarisation, with the whole crystal turning over at once. Real crystals switch at far lower fields, by moving the walls between domains, if they don't break down first.", "Of five far references that were found, DFT was given only the one that a learned potential, PET-OMat, chose after relaxing each itself. No value here is the potential's.", "References were sought only in the crystal's primitive cell. An antipolar order that needs a larger cell wasn't tried, and could lie far lower, even below the crystal.", "Beside a near reference, a far one is taken for the top of the polar well only where a firm path with a low barrier leads to it.", "The remaining notes are on the crystal's structure and ground state.", "The gap in r²SCAN is typically 20 to 30% too narrow, by our tests."], "caution": "Some of these results are doubtful; see the notes after them.", "structure": {"cell": {"a": 6.602, "b": 4.948, "c": 4.968}, "sites": [["Cd", "2a", 0, 0.1024, 0], ["Se", "2a", 0, 0.653, 0.4604], ["O", "2a", 0, 0.3308, 0.3901], ["O", "2a", 0, 0.6895, 0.7883], ["O", "4b", 0.1958, 0.8082, 0.3179]], "relaxed_in": "r²SCAN", "starting_structure": "a calculated one from the Materials Cloud three-dimensional crystals database, as copied in the data set Massive Atomic Diversity"}, "values": {"spontaneous_polarisation_μC_per_cm2": null, "switching_barrier_upper_bound_meV_per_atom": 266, "polar_well_depth_upper_bound_meV_per_atom": 266, "ideal_switching_field_upper_bound_MV_per_cm": 61.4, "polarisation_by_this_route_μC_per_cm2": 112, "its_components_along_the_axes_μC_per_cm2": {"c": 112}, "quanta_between_branches_μC_per_cm2": {"c": 49.0}, "shifts_along_the_polarisation_Å": {"Cd": 0.85, "Se": 0.65, "O1": 0.31, "O2": -0.2, "O3": -0.05}, "reference_band_gap_eV": 1.16, "reference_energy_above_the_crystal_meV_per_atom": 266, "reference_structure": {"space_group": "Pmmn", "origin_choice": 2, "cell": {"a": 3.832, "b": 7.257, "c": 5.319}, "sites": [["Cd", "2a", 0.25, 0.25, 0.1011], ["Se", "2b", 0.25, 0.75, 0.3552], ["O", "2a", 0.25, 0.25, 0.6599], ["O", "2b", 0.25, 0.75, 0.6684], ["O", "4e", 0.25, 0.5665, 0.1714]]}}, "ground_state": {"method": "r²SCAN", "program": "dft", "energy_above_hull_meV_per_atom": 8, "magnetic_order": "none"}, "notes_on_the_results": {"notes": ["The polarisation is given as this route's and not as the crystal's, since another route gives a different one, and might be the easier if the paths were relaxed.", "The path has a gap at every point that was calculated.", "Another reference, in space group Pmna, lies 325 meV per atom above the crystal. Its unrelaxed path's barrier is 465 meV per atom. By that route the polarisation would be 84.4 μC/cm² along −c, since other atoms end in other places, and so more or less charge is carried across the crystal.", "The search went on to far references, which take a large shear, or a shift of over 1.2 Å for some atom or 0.56 Å as a root mean square. Their paths' values are printed only for comparison, since a real crystal may well not switch by so long a route.", "A far one, in space group Pmmn, lies 229 meV per atom above the crystal. Its unrelaxed path's barrier is 229 meV per atom, and it carries 13.7 μC/cm².", "The remaining notes are on the crystal's structure and ground state.", "The crystal lies 8 meV per atom above another structure of this formula, one from the Materials Project in space group Cmcm."]}, "run_times": {"this_property": ["r²SCAN relaxation, 6 runs (12 atoms): from 9 s (72 k-points, 2 steps) to 27 s (72 k-points, 12 steps) on 4 vCPUs (AMD EPYC), summing to 1.7 min.", "r²SCAN relaxation (12 atoms, 280 k-points, 2 steps): 7 s on 16 vCPUs (AMD EPYC).", "r²SCAN single point, 2 runs (12 atoms): 14 s (280 k-points) and 14 s (300 k-points) on 4 vCPUs (AMD EPYC).", "r²SCAN single point with band energies, 9 runs (12 atoms): from 7 s (72 k-points, bands at 30 k-points) to 20 s (72 k-points, bands at 101 k-points) on 4 vCPUs (AMD EPYC), summing to 1.7 min.", "r²SCAN single point with band energies (12 atoms, 180 k-points, bands at 184 k-points): 7 s on 16 vCPUs (AMD EPYC).", "r²SCAN single point with Berry-phase polarisation, 21 runs (12 atoms): from 15 s (378 k-points) to 34 s (420 k-points) on 4 vCPUs (AMD EPYC), summing to 8.5 min.", "r²SCAN single point with Berry-phase polarisation, 8 runs (12 atoms, 420 k-points): 9 to 13 s each on 16 vCPUs (AMD EPYC), summing to 93 s.", "The learned potential PET-OMat, screening of polarisation-switching paths (12 atoms, 5 paths): 29 s on 4 vCPUs (AMD EPYC).", "Together these used 80 vCPU-minutes."]}}